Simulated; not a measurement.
{"formula": "UHBr2", "space_group": "P6_3/mmc", "property": "orbital make-up of the electronic states", "method": {"name": "r²SCAN+rVV10, with Löwdin's projections of the states", "program": "our DFT code", "known_error": "In our tests on 61 crystals, our DFT code and VASP agreed within 0.05 eV on a centre and 1 point on a share nine times in ten, but another choice of orbitals often changes a share by 10 to 60% of itself, and typically moves a centre by 0.1 eV, or by 0.3 for an early metal's d and 0.7 for a metal's p."}, "notes": ["Our DFT code projects the states on free atoms' orbitals, made orthogonal by Löwdin's method, and our own script averages over energy, so counts and shares are approximate.", "A shell's centre is the mean energy of the middle 80% of its filled states, over all its element's atoms, and its marks are the means around their 10% and 90% points. Its count includes its share of the bonds, so a formally empty shell has one too.", "Energies are from the valence-band top, and states are counted down to −12 eV, or −17 for U 6d and Br 4p. A shell may have gaps between its marks, so its centre is a mean and needn't be a level. Weight in a distant band can pull a mark far out, and the centre too.", "In reality the 5f states of U are much changed by spin–orbit coupling and by correlation, which are left out, so their figures are only a rough guide.", "The shares of the highest filled and the lowest empty state are means over any states that are degenerate with them. Those within 0.3 eV can differ, since a flatter band nearby can outweigh that state.", "The rest of the states lies in shells that aren't named, such as most elements' outer s, or in no orbital, as between the atoms. Most metals' empty p shells aren't projected on, so their neighbours' counts and shares take in part of that weight.", "The d shell of U is wide enough to take in part of the neighbours' states, so its weight in the filled states can be too high.", "These states are calculated without spin–orbit coupling, which would split Br 4p.", "The remaining notes are on the crystal's structure and ground state.", "A partly filled 5f shell has several states in r²SCAN, and a calculation can end in one that is up to 0.1 eV per atom above the lowest, with another gap and another ranking of the magnetic orders.", "The ground state's moments on uranium are the spins alone, without the orbital moments that spin–orbit coupling brings. The real moments on uranium, and their order, may be quite different, or they may vanish.", "r²SCAN puts the filled 5f levels of uranium too high and the empty ones too low, so the real gap may be much wider than r²SCAN's, as it was by 1.5 to 2 eV in our tests of three dioxides.", "With spin–orbit coupling a gap in r²SCAN+rVV10 is usually too narrow, so it needn't be nearer the real one than the gap without.", "r²SCAN+rVV10 can choose the wrong magnetic order, or give one to a crystal that really has none."], "values": {"filled_shells": {"U 6d": {"electrons_per_atom": 2.0, "centre_eV": null, "lower_mark_eV": null, "upper_mark_eV": -3.0}, "U 5f": {"electrons_per_atom": 3.2, "centre_eV": -0.4, "lower_mark_eV": -2.7, "upper_mark_eV": -0.1}, "H 1s": {"electrons_per_atom": 1.1, "centre_eV": -4.53, "lower_mark_eV": -6.4, "upper_mark_eV": -3.5}, "Br 4p": {"electrons_per_atom": 5.2, "centre_eV": -4.6, "lower_mark_eV": -5.8, "upper_mark_eV": -3.8}}, "shares_within_0.3_eV_of_the_valence_band_top_percent": {"U 5f": 92, "U 6d": 4, "Br 4p": 4}, "shares_within_0.3_eV_of_the_conduction_band_bottom_percent": {"U 5f": 84, "U 6d": 10, "Br 4p": 3, "the rest": 3}, "shares_of_the_highest_filled_state_percent": {"U 5f": 90, "Br 4p": 4, "U 6d": 4, "H 1s": 1}, "shares_of_the_lowest_empty_state_percent": {"U 5f": 80, "U 6d": 13, "Br 4p": 4, "the rest": 4}}, "structure": {"cell": {"a": 3.97, "c": 14.036}, "sites": [["U", "2b", 0, 0, 0.25], ["H", "2c", "1/3", "2/3", 0.25], ["Br", "4f", "1/3", "2/3", 0.6102]], "relaxed_in": "r²SCAN+rVV10", "starting_structure": "a calculated one, made by putting other elements into a structure from the Materials Project or the Crystallography Open Database and relaxing it with the learned potential PET-OMat"}, "ground_state": {"method": "r²SCAN+rVV10", "program": "our DFT code", "energy_above_hull_meV_per_atom": 0, "magnetic_order": "antiferromagnetic"}, "notes_on_the_results": {"notes": ["Part of U 6d lies far down, among the s bands, which pull its lower mark down to −12.6 eV, and can pull its centre too, which comes out at −5.17 eV, so neither is given as a value."]}, "run_times": {"this_property": ["Our DFT code, r²SCAN+rVV10 single point with density of states (32 atoms, 48 k-points, 224-point k-mesh for the density of states, spin-polarised): 3.0 min on 16 vCPUs (Intel Xeon)."]}}